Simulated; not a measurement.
{"material": "amorphous Sn₀.₆Nb₀.₄O₁.₃₄N₀.₅₇ on Si", "family": "amorphous insulators on silicon, germanium and other cubic channels", "design": {"channel": "Si", "host": "Sn", "guest": "Nb", "share": 0.4, "nitrogen": 0.3}, "what": "band alignment of amorphous Sn₀.₆Nb₀.₄O₁.₃₄N₀.₅₇ and Si(001), as the mean of 10 stacks", "method": "A stack is periodic, with two abrupt interfaces on Si(001), and has no native oxide, interlayer, hydrogen or fixed charge. The insulator has just enough extra anions to take the electrons of the faces' cut bonds. The insulator was melted and quenched between the faces by the learned potential PET-MAD, with every mass set to 25 u, under restraints that keep the channel whole, its back bonds free of anions, the anions apart and the film unpolarised. Then r²SCAN relaxed it for up to about eight steps at one k-point, with the channel's inner planes held, and lined up the two sides by the potentials at their atoms. The insulator's edges are medians over 5 cells of the glass alone, which PET-MAD quenched and r²SCAN relaxed. They are from PBE0 with 1/ε∞ of exact exchange, in one snapshot of PET-MAD's zero-point and 300 K vibrations. The channel's edges are HSE06's at r²SCAN's lattice, with the valence edge raised as spin–orbit coupling raises r²SCAN's. The code is our DFT code, but for the channel's lattice and spin–orbit shift and the glass's ε∞, which are VASP's. The optical permittivity is from r²SCAN in VASP.", "check_against_measurements": {"summary": "This method failed its check, against internal photoemission from one group on 12 channels and photoemission from seven groups on silicon. Between channels, a change in the insulator's conduction edge over the channel's valence edge was 0.68 eV off (root mean square), where 0.5 was allowed and predicting no change gives 0.70. A change of insulator was 0.69 eV off for electrons, against 0.64, and 0.87 for holes, against 0.92. Without silica, both were about twice as far off as predicting no change. Against internal photoemission, the conduction edges of insulators other than silica lay 0.5 eV too low on silicon, on average, and 0.5 eV too high on germanium. Barriers for holes were 0.7 eV too high on average, and Al₂O₃'s and HfO₂'s on silicon 0.9 to 2.3 eV too high. Nine of the alloy channels weren't compared, SiGe among them. The channel's gap, which the barrier for electrons subtracts, is unchecked, as are the density, the permittivity and the bonds.", "properties": {}}, "caveats": ["The potential feels no long-range field, and it sets where the ions near the interface end up, and so the interface's dipole. Melting eight pairs again in r²SCAN moved their mean barriers by up to 0.7 eV, and the standard errors leave that out.", "A stack has a gap if r²SCAN gives it over 0.3 eV at its one k-point. The others are averaged in, and the mean is unsound if they are the majority.", "By our own rule, a cell is partly crystallised if its cations' strongest Bragg peak is over half a perfect crystal's. Glassy ones have 0.15 to 0.4 of it, and some lie between.", "The hybrid's gaps of these glasses can miss those of real films by about 2 eV either way. Silica's is 9.9 eV against a measured 8.9 (Afanas'ev and Stesmans, 2000)."], "percent_of_stacks_with_a_gap": 30.0, "channel_gap_ev": 1.117, "values": {"electron_barrier_ev": null, "hole_barrier_ev": null, "insulator_gap_ev": 2.964, "density_g_cm3": 5.226, "optical_permittivity": 5.06}, "standard_errors_of_sampling": {"electron_barrier_ev": 0.152, "hole_barrier_ev": 0.155, "insulator_gap_ev": 0.049, "density_g_cm3": 0.109, "optical_permittivity": 0.117}, "standard_deviation_between_stacks_ev": 0.369, "with_the_glass_edges_from": {"r2scan": {"electron_barrier_ev": null, "hole_barrier_ev": null}, "hse06": {"electron_barrier_ev": null, "hole_barrier_ev": null}, "dielectric_dependent_pbe0_at_rest": {"electron_barrier_ev": null, "hole_barrier_ev": null}}, "partly_crystallised_but_counted_with_the_rest": {"stacks": "0 of 10", "cells_of_the_glass": "0 of 5"}, "definitions": "The barrier for holes is the channel's valence edge less the insulator's, and that for electrons is the insulator's conduction edge less the channel's. By our own rule, the glass's valence edge passes over one filled level for every 20 anions, which in oxides usually puts it 0.2 to 0.7 eV under the highest, and with nitrogen can put it further. Its conduction edge passes over up to as many empty levels that are spread over fewer than ten atoms.", "notes_on_the_results": {"why_null": "Most of this design's stacks have no gap, so charge can cross their interfaces and pin the line-up. The mean barriers are left null, as are those of each stack with no gap."}, "run_times": ["r²SCAN and HSE06 on the channel's crystal in our DFT code (8 atoms): 26 s on 16 vCPUs (Intel Xeon).", "melt, quench and vibrations of the glass with PET-MAD, 6 runs (108 atoms): 4,852 to 5,040 s each on 4 vCPUs (AMD EPYC).", "r²SCAN relaxation of the glass in our DFT code, 5 runs (108 atoms): 619 to 843 s each on 16 vCPUs (AMD EPYC, Intel Xeon).", "levels of the glass in our DFT code, once with HSE06 and twice with dielectric-dependent PBE0, 5 runs (108 atoms): 309 to 1,122 s each on 16 vCPUs (AMD EPYC, Intel Xeon).", "r²SCAN relaxation of the glass in our DFT code, with no result: 568 s on 16 vCPUs (AMD EPYC).", "melt and quench of the insulator on the channel with PET-MAD, 10 runs (224 atoms): 521 to 1,847 s each on 16 vCPUs (AMD EPYC, Intel Xeon).", "r²SCAN relaxation of the stack in our DFT code, 10 runs (224 atoms): 160 to 383 s each on 16 vCPUs (AMD EPYC, Intel Xeon)."]}